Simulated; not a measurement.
{"formula": "LaNiZr2N4", "space_group": "Cmcm", "property": "relaxed structure and formation energy", "method": {"name": "r²SCAN", "program": "dft", "known_error": "On magnetic metals in our tests, it missed measured formation enthalpies by 0.08 eV per atom and volumes by 2% on average. Its competing phases and elements may have used any of our builds. Put on one zero, their energies agreed within 0.13 meV per atom in nine of ten, but about one magnetic run in fifty ended in another state."}, "notes": ["A learned potential took the relaxation's first steps, and DFT finished it. No distortion of lower symmetry was looked for, except any that an order of spins or orbitals brings, so the crystal may be unstable against one.", "The hull is built from a list of measured and predicted phases of these elements, in the same method. Most of those were relaxed by a learned potential and then loosely by DFT, which in a few left the potential's cell as it was.", "In our tests the cohesive energies of 22 transition metals missed by 0.4 eV per atom on average, and a compound carries its elements' errors in proportion.", "The states at the Fermi level are averaged over about 0.1 eV.", "A label such as N1 counts that element's sites, in the structure's order.", "Our list of phases has no other structure of this formula, so none was compared.", "r²SCAN can give a metal moments that are too large, or that the real one lacks, and can choose the wrong order."], "caution": "Some of these results are doubtful; see the notes after them.", "values": {"formation_energy_eV_per_atom": -1.501, "energy_above_hull_meV_per_atom": 0, "cohesive_energy_eV_per_atom": 6.39, "band_gap_eV": 0.0, "states_at_fermi_level_per_eV_per_atom": 0.25, "unenhanced_sommerfeld_coefficient_mJ_per_K2_per_mol_of_atoms": 0.58, "density_g_per_cm3": 7.1, "volume_Å3_per_atom": 12.75, "magnetic_order": "ferromagnetic", "kind_of_order_is_decided_in_this_method": false, "net_moment_μB_per_formula_unit": 0.95, "dimensions_of_bonding": 3, "is_polar": false, "nearest_neighbours_Å": {"Ni–N": 1.95, "Zr–N": 2.15, "La–N": 2.46}, "neighbours": {"La": "8 N (2 at 2.46, 4 at 2.71 and 2 at 3.01 Å), 3 Ni (1 at 2.92 and 2 at 3.10 Å), 2 La at 3.29 Å and 10 Zr (2 at 3.64, 4 at 3.78 and 4 at 3.80 Å)", "Ni": "4 N (2 at 1.95 and 2 at 1.97 Å), 4 Zr at 2.74 Å and 3 La (1 at 2.92 and 2 at 3.10 Å) [NiN₄ tetrahedron]", "Zr": "6 N at 2.15 to 2.31 Å, 2 Ni at 2.74 Å, 5 Zr (1 at 3.22, 2 at 3.29 and 2 at 3.30 Å) and 5 La (1 at 3.64, 2 at 3.78 and 2 at 3.80 Å) [ZrN₆ octahedron, angles 84 to 96°]", "N1": "4 Zr at 2.30 Å and 2 La at 3.01 Å", "N2": "2 Ni at 1.97 Å (113° apart), 2 Zr at 2.31 Å and 2 La at 2.46 Å", "N3": "1 Ni at 1.95 Å, 3 Zr (1 at 2.15 and 2 at 2.28 Å) and 2 La at 2.71 Å"}, "shortest_distances_of_other_pairs_Å": {"Ni–Ni": 3.29}, "lowest_mixture_of_other_formulas": [{"formula": "LaZr4N6", "space_group": "Cmcm", "share_of_atoms": 0.688, "formation_energy_eV_per_atom": -1.876, "structure_is_from": "Alexandria"}, {"formula": "La2NiN2", "space_group": "I4/mmm", "share_of_atoms": 0.156, "formation_energy_eV_per_atom": -1.252, "structure_is_from": "Alexandria"}, {"formula": "Ni", "share_of_atoms": 0.094}, {"formula": "N2", "space_group": "Pa-3", "share_of_atoms": 0.062, "formation_energy_eV_per_atom": -0.016, "structure_is_from": "the Materials Project"}], "energy_above_that_mixture_meV_per_atom": -14}, "structure": {"cell": {"a": 3.292, "b": 11.095, "c": 11.168}, "sites": [["La", "4c", 0, 0.1025, 0.25], ["Ni", "4c", 0, 0.8392, 0.25], ["Zr", "8f", 0, 0.3661, 0.0552], ["N", "4a", 0, 0, 0], ["N", "4c", 0, 0.4373, 0.25], ["N", "8f", 0, 0.2651, 0.6095]], "relaxed_in": "r²SCAN", "before_relaxation": {"source": "a calculated one from the Alexandria database", "space_group": "Cmcm", "cell": {"a": 3.3, "b": 11.152, "c": 11.211}, "sites": [["La", "4c", 0, 0.1052, 0.25], ["Ni", "4c", 0, 0.8418, 0.25], ["Zr", "8f", 0, 0.3669, 0.0545], ["N", "4a", 0, 0, 0], ["N", "4c", 0, 0.4372, 0.25], ["N", "8f", 0, 0.2667, 0.6117]]}}, "notes_on_the_results": {"notes": ["Through its 8 N, La shares faces with 2 La, edges with 3 Ni and 10 Zr, and corners with 2 La, 2 Ni and 4 Zr. Through its 4 N, Ni shares edges with 3 La and 4 Zr, and corners with 2 La, 2 Ni (Ni–N–Ni 113°) and 2 Zr. Through its 6 N, Zr shares edges with 5 La, 2 Ni and 5 Zr, and corners with 2 La, 1 Ni and 3 Zr (Zr–N–Zr 140 to 180°).", "The formation energy is relative to double hcp La, ferromagnetic fcc Ni, ω-Zr (lower in r²SCAN than its usual form) and N₂ molecules.", "The relaxed crystal is itself among the listed phases, one from Alexandria.", "The magnetic order is undecided, since the lowest states are too close to rank with confidence.", "Its electrons could fill whole bands, but these overlap the next by at least 0.90 eV."]}, "run_times": {"relaxation_and_ground_state": ["The learned potential PET-OMat, first guess at the structure, which DFT may not use (16 atoms): 6 s on 4 vCPUs (Intel Xeon).", "r²SCAN single point, 2 runs (16 atoms): 19 s (192 k-points, light settings) and 21 s (48 k-points, spin-polarised) on 4 vCPUs (AMD EPYC).", "r²SCAN single point, 12 runs: from 11 s (16 atoms, 192 k-points, spin-polarised, light settings) to 2.3 min (64 atoms, 192 k-points, spin-polarised) on 16 vCPUs (AMD EPYC), summing to 7.8 min.", "r²SCAN relaxation, 4 runs: from 16 s (16 atoms, 192 k-points, 7 steps) to 2.9 min (64 atoms, 48 k-points, spin-polarised, 8 steps) on 16 vCPUs (AMD EPYC), summing to 5.4 min.", "r²SCAN single point, 3 runs (32 atoms, 96 k-points, spin-polarised, light settings): 3.0 to 6.1 min each on 16 vCPUs (AMD EPYC), summing to 13 min.", "r²SCAN single point with band energies, 2 runs (16 atoms, 768 k-points, spin-polarised): 36 s (bands at 16 k-points) and 43 s (bands at 206 k-points) on 16 vCPUs (AMD EPYC).", "Together these used 7.4 vCPU-hours."]}}